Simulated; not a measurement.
{"material": "amorphous SiO₂/largely crystalline HfO₂ with an oxide layer of 50% Nb and 50% Ti", "family": "dipole layers between amorphous silica and largely crystalline hafnia", "design": {"dopant": "Nb", "codopant": "Ti", "share": 50}, "added_cations_1e14_per_cm2": {"Nb": 3.63, "Ti": 3.63}, "method": "Learned potentials made this structure. NEP89 quenched the two films, and PET-MAD relaxed them, and then, with every mass set to 25 u, melted the middle of the stack at 5000 K, held it at 3200 K for 4.5 ps, cooled it to 1400 K in 9 ps and then to 100 K, and relaxed it. r²SCAN at 500 eV (PAW, Γ point, dipole correction) then relaxed it for up to 12 steps, towards 0.12 eV/Å. Atoms tagged 0 stayed where the potentials put them, and those tagged 2 moved as one body. The undoped stacks' and crystalline oxides' values were calculated beforehand in the DFT code, with the same PAW files. A threshold shift is the vacuum step of a blank, which is the same stack with a layer of HfO₂, less this stack's.", "check_against_measurements": "This method missed its check: for six elements, differences between mean shifts were 0.32 V off, where 0.25 was allowed and predicting no change gives 0.44. That supports a large change's direction, and not its size. The other quantities are unchecked. No measured shift was compared for Nb. Measured with Ti alone, in other stacks: about +0.25 V for 1 nm of its oxide (Maeng et al., Applied Physics Letters 96, 082905, 2010).", "limits": "There is no silicon channel, gate metal or fixed charge, and the layer was put at the interface by hand. The potentials have no explicit long-range electrostatics. PET-MAD's energies favour large dipoles more than r²SCAN's do, so it probably exaggerates differences between layers. The slab's free faces can set its gap. The melt's height is fixed by an assumed volume for each oxide, which the added thickness mostly repeats.", "note": "This is one small glass. Its step scatters from glass to glass by 0.6 to 1.2 V, depending on the layer, so only the mean of many is a prediction. A state's shares are as the DFT code divides it among the atoms, and another division would give other shares.", "zero_of_the_shifts": "The blank only adds HfO₂ to HfO₂, which should shift nothing, yet its vacuum step lies 0.26 ± 0.05 V from that of the stack with no layer, for an unknown cause. So the zero of these shifts is unsure by about that much, and those from the blank were mostly more negative than the measured ones. This layer's mean shift is negative from the blank and positive from the stack with no layer, so the calculation doesn't show which way it moves a threshold.", "threshold_shift_of_all_cells_V": {"mean": -0.101, "standard_error": 0.06, "cells": 127, "mean_from_the_stack_with_no_layer": 0.162}, "r2SCAN": {"vacuum_step_hafnia_less_silica_eV": -1.698, "slab_gap_eV": 3.62, "highest_filled_state_shares": {"O": 0.96, "Si": 0.0, "Hf": 0.04, "Nb": 0.0, "Ti": 0.0}, "lowest_empty_state_shares": {"O": 0.33, "Si": 0.01, "Hf": 0.06, "Nb": 0.52, "Ti": 0.08}, "threshold_shift_V": 0.422, "largest_force_left_eV_per_angstrom": 0.104, "dopants": {"Nb": {"effective_coordination_number": 4.2, "oxygen_bond_angstrom": 1.88, "share_of_its_oxygens_on_Si": 0.24, "share_of_its_oxygens_on_Hf": 0.59}, "Ti": {"effective_coordination_number": 4.45, "oxygen_bond_angstrom": 1.864, "share_of_its_oxygens_on_Si": 0.33, "share_of_its_oxygens_on_Hf": 0.56}}, "Si_O_Si_bridges": 42, "oxygens_on_one_Si": 12, "O_O_bonds": 0}, "structure_from_the_learned_potentials": {"cell_angstrom": [10.5, 10.5, 29.0], "elements": "O O O O O O Si O Si Si Si O O O O O Si Si Si O O O O O O Si Si Si O O O Si O O O O Si O O O O Si O O O O Si Si O O Si Si O O Si O O O O O Si Si Si Si O O O Si O O O Si O O Hf O O Hf Hf Hf O O O Hf O O O O Hf O O O Hf O O Hf O O O O Hf O Hf O O Hf O O O O O O Hf Hf Hf O Hf Hf O O O Hf Hf O Hf O O O Hf O Hf O O O O O O O O Hf Hf O O Hf O O O Nb O O O Nb O O Ti O O Ti O O Nb O Ti O O O Nb O Ti O", "tags": "01000110010010111010110110011101111010000110111101110000110000011010101022221112112112212212212122211122122221112211111112221112121121212122221111111111111111111111111111", "positions_angstrom": [[2.609, 7.785, 8.044], [6.286, 5.733, 11.347], [5.663, 5.964, 8.261], [4.306, 8.141, 6.096], [8.296, 1.01, 5.933], [6.273, 3.261, 15.285], [10.009, 10.297, 12.041], [8.242, 5.737, 7.256], [5.286, 4.387, 8.195], [9.215, 3.977, 11.519], [10.488, 8.053, 6.21], [6.395, 3.799, 7.186], [3.772, 5.57, 10.767], [2.153, 3.563, 5.476], [5.4, 3.804, 9.696], [1.543, 10.022, 8.651], [2.258, 5.29, 11.285], [8.825, 5.439, 5.77], [1.308, 8.42, 8.701], [3.838, 4.085, 7.533], [4.754, 0.688, 10.223], [1.788, 6.627, 12.116], [0.274, 1.742, 5.766], [7.962, 3.114, 12.124], [7.671, 7.921, 11.788], [6.728, 1.001, 6.263], [0.624, 3.317, 6.01], [4.494, 6.782, 16.602], [7.786, 6.952, 9.479], [10.272, 0.146, 10.489], [6.477, 1.127, 7.891], [5.802, 0.157, 9.067], [2.356, 4.058, 12.333], [6.996, 9.927, 9.934], [4.934, 3.699, 12.288], [6.797, 8.0, 7.28], [0.645, 3.542, 9.203], [1.538, 8.068, 5.692], [9.853, 0.628, 7.96], [2.889, 5.972, 6.021], [6.051, 10.086, 5.839], [1.585, 8.218, 11.698], [1.251, 2.038, 9.356], [4.785, 4.361, 5.116], [3.207, 1.552, 12.563], [1.432, 4.757, 9.968], [3.517, 3.095, 12.9], [0.474, 0.63, 9.133], [9.567, 6.902, 5.472], [9.741, 3.444, 10.076], [7.163, 9.438, 11.497], [7.642, 6.528, 11.012], [9.976, 4.324, 5.44], [4.895, 9.647, 8.161], [7.15, 6.618, 8.073], [6.222, 2.207, 5.279], [3.853, 5.253, 16.735], [1.084, 7.956, 10.19], [7.487, 4.775, 5.007], [0.604, 3.731, 7.564], [3.409, 4.463, 5.999], [5.507, 8.925, 6.842], [6.265, 3.812, 5.565], [5.112, 4.705, 11.02], [1.113, 2.379, 15.561], [0.049, 7.833, 7.862], [0.287, 8.894, 12.439], [2.859, 7.511, 6.461], [8.854, 5.539, 11.324], [9.984, 9.557, 5.861], [8.381, 10.278, 12.188], [9.77, 0.587, 6.354], [8.876, 3.585, 21.979], [1.883, 8.836, 21.986], [7.126, 10.249, 22.464], [3.626, 1.19, 23.993], [0.032, 4.813, 20.421], [3.503, 0.647, 18.671], [1.834, 4.139, 19.721], [5.378, 2.337, 23.567], [6.077, 4.169, 17.827], [8.437, 6.295, 13.991], [3.632, 8.881, 23.944], [1.844, 9.114, 16.486], [1.749, 0.594, 17.446], [1.879, 6.114, 22.176], [7.129, 6.44, 23.988], [8.325, 9.873, 18.148], [7.128, 4.999, 22.463], [1.879, 3.586, 21.982], [5.177, 1.689, 19.441], [5.381, 3.583, 21.98], [3.628, 10.249, 22.468], [1.498, 6.382, 19.067], [8.878, 8.834, 21.982], [7.259, 6.115, 18.57], [0.13, 6.44, 23.991], [5.377, 0.862, 22.179], [7.128, 1.191, 23.989], [7.657, 8.939, 15.33], [0.032, 6.111, 17.689], [0.136, 0.942, 12.981], [8.877, 2.337, 23.564], [3.63, 3.632, 23.938], [10.486, 10.23, 15.602], [1.88, 7.585, 23.568], [1.879, 0.864, 22.178], [0.128, 1.192, 23.991], [3.63, 6.438, 23.989], [7.14, 10.142, 20.347], [5.732, 1.288, 13.084], [3.761, 4.585, 20.225], [0.128, 10.251, 22.467], [3.629, 4.999, 22.462], [8.77, 8.788, 19.812], [8.818, 4.508, 18.136], [5.456, 3.584, 19.8], [7.728, 3.062, 16.97], [5.286, 9.963, 18.319], [7.557, 2.334, 19.152], [5.374, 7.048, 17.999], [5.379, 7.586, 23.564], [1.878, 2.337, 23.566], [0.128, 8.882, 23.942], [5.141, 8.505, 19.833], [3.639, 10.096, 20.405], [7.106, 4.78, 20.263], [8.878, 0.861, 22.176], [1.935, 8.174, 19.917], [5.377, 8.834, 21.98], [8.566, 10.463, 16.187], [6.953, 7.585, 19.935], [5.379, 6.111, 22.174], [2.7, 9.122, 18.353], [7.126, 8.882, 23.939], [0.048, 2.384, 19.394], [7.128, 3.633, 23.94], [8.696, 3.765, 15.268], [0.125, 3.633, 23.938], [0.128, 5.001, 22.464], [8.879, 7.586, 23.567], [8.879, 6.113, 22.177], [9.468, 1.871, 17.082], [9.049, 3.472, 19.916], [5.596, 6.704, 15.382], [0.156, 9.344, 20.206], [4.054, 2.151, 17.028], [9.704, 4.985, 14.378], [3.315, 7.777, 16.209], [2.417, 10.206, 14.82], [1.146, 4.165, 17.764], [7.034, 2.312, 13.649], [2.506, 2.357, 19.118], [0.394, 7.922, 17.042], [6.726, 0.586, 18.746], [5.677, 9.498, 12.139], [3.651, 3.358, 14.499], [7.354, 7.193, 15.225], [10.273, 4.096, 12.772], [3.683, 7.38, 20.371], [0.805, 2.244, 17.474], [8.025, 6.486, 16.713], [1.074, 0.821, 14.555], [2.87, 9.234, 11.776], [0.318, 5.621, 15.641], [9.146, 6.974, 18.992], [4.539, 3.599, 16.129], [6.966, 1.177, 16.941], [4.21, 0.076, 11.869], [8.122, 1.212, 14.578]]}, "structure_after_r2SCAN": {"cell_angstrom": [10.5, 10.5, 29.0], "elements": "O O O O O O Si O Si Si Si O O O O O Si Si Si O O O O O O Si Si Si O O O Si O O O O Si O O O O Si O O O O Si Si O O Si Si O O Si O O O O O Si Si Si Si O O O Si O O O Si O O Hf O O Hf Hf Hf O O O Hf O O O O Hf O O O Hf O O Hf O O O O Hf O Hf O O Hf O O O O O O Hf Hf Hf O Hf Hf O O O Hf Hf O Hf O O O Hf O Hf O O O O O O O O Hf Hf O O Hf O O O Nb O O O Nb O O Ti O O Ti O O Nb O Ti O O O Nb O Ti O", "tags": "01000110010010111010110110011101111010000110111101110000110000011010101022221112112112212212212122211122122221112211111112221112121121212122221111111111111111111111111111", "positions_angstrom": [[2.609, 7.785, 8.044], [6.327, 5.714, 11.379], [5.663, 5.964, 8.261], [4.306, 8.141, 6.096], [8.296, 1.01, 5.933], [6.258, 3.144, 15.25], [10.033, 10.293, 12.02], [8.242, 5.737, 7.256], [5.286, 4.387, 8.195], [9.247, 3.955, 11.504], [10.488, 8.053, 6.21], [6.395, 3.799, 7.186], [3.808, 5.572, 10.775], [2.153, 3.563, 5.476], [5.423, 3.81, 9.697], [1.552, 10.019, 8.619], [2.291, 5.283, 11.276], [8.825, 5.439, 5.77], [1.31, 8.423, 8.692], [3.838, 4.085, 7.533], [4.792, 0.687, 10.21], [1.81, 6.619, 12.104], [0.274, 1.742, 5.766], [7.999, 3.094, 12.122], [7.726, 7.907, 11.777], [6.728, 1.001, 6.263], [0.624, 3.317, 6.01], [4.47, 6.643, 16.552], [7.786, 6.937, 9.479], [10.323, 0.156, 10.482], [6.477, 1.127, 7.891], [5.823, 0.143, 9.057], [2.39, 4.043, 12.314], [7.02, 9.895, 9.902], [4.961, 3.684, 12.29], [6.797, 8.0, 7.28], [0.676, 3.534, 9.194], [1.538, 8.068, 5.692], [9.853, 0.628, 7.96], [2.889, 5.972, 6.021], [6.051, 10.086, 5.839], [1.61, 8.21, 11.681], [1.289, 2.032, 9.324], [4.785, 4.361, 5.116], [3.246, 1.529, 12.478], [1.469, 4.744, 9.959], [3.539, 3.059, 12.866], [0.496, 0.632, 9.111], [9.567, 6.902, 5.472], [9.775, 3.416, 10.066], [7.192, 9.412, 11.466], [7.677, 6.508, 11.012], [9.976, 4.324, 5.44], [4.895, 9.647, 8.161], [7.15, 6.618, 8.073], [6.222, 2.207, 5.279], [3.809, 5.126, 16.71], [1.093, 7.959, 10.181], [7.487, 4.775, 5.007], [0.604, 3.731, 7.564], [3.409, 4.463, 5.999], [5.507, 8.925, 6.842], [6.265, 3.812, 5.565], [5.144, 4.701, 11.03], [1.065, 2.266, 15.602], [0.049, 7.833, 7.862], [0.312, 8.894, 12.423], [2.859, 7.511, 6.461], [8.892, 5.514, 11.292], [9.984, 9.557, 5.861], [8.402, 10.278, 12.148], [9.77, 0.587, 6.354], [8.865, 3.388, 21.939], [1.872, 8.639, 21.946], [7.116, 10.053, 22.424], [3.616, 0.993, 23.953], [0.013, 4.629, 20.376], [3.481, 0.49, 18.631], [1.839, 3.989, 19.712], [5.367, 2.14, 23.527], [6.05, 4.032, 17.78], [8.444, 6.189, 13.97], [3.621, 8.684, 23.904], [1.829, 8.97, 16.443], [1.746, 0.433, 17.392], [1.869, 5.917, 22.136], [7.118, 6.244, 23.948], [8.307, 9.734, 18.119], [7.117, 4.802, 22.422], [1.868, 3.389, 21.941], [5.131, 1.518, 19.433], [5.37, 3.386, 21.94], [3.617, 10.052, 22.427], [1.512, 6.195, 19.07], [8.867, 8.637, 21.942], [7.231, 5.967, 18.521], [0.119, 6.243, 23.95], [5.366, 0.665, 22.138], [7.118, 0.994, 23.948], [7.606, 8.813, 15.31], [0.033, 5.95, 17.697], [0.125, 0.93, 12.993], [8.866, 2.14, 23.524], [3.619, 3.435, 23.898], [10.44, 10.073, 15.588], [1.87, 7.388, 23.528], [1.868, 0.667, 22.138], [0.117, 0.995, 23.951], [3.619, 6.242, 23.949], [7.109, 9.961, 20.308], [5.754, 1.253, 13.014], [3.766, 4.397, 20.188], [0.118, 10.054, 22.426], [3.618, 4.802, 22.422], [8.756, 8.631, 19.763], [8.78, 4.36, 18.091], [5.472, 3.405, 19.754], [7.724, 2.926, 16.91], [5.268, 9.824, 18.271], [7.473, 2.206, 19.154], [5.35, 6.916, 17.943], [5.368, 7.389, 23.524], [1.868, 2.14, 23.526], [0.117, 8.685, 23.902], [5.134, 8.354, 19.78], [3.611, 9.925, 20.36], [7.097, 4.626, 20.231], [8.867, 0.664, 22.136], [1.932, 8.018, 19.865], [5.366, 8.637, 21.939], [8.519, 10.331, 16.161], [6.942, 7.429, 19.885], [5.368, 5.914, 22.134], [2.703, 8.966, 18.303], [7.115, 8.686, 23.898], [-0.043, 2.146, 19.381], [7.118, 3.437, 23.9], [8.682, 3.65, 15.218], [0.115, 3.436, 23.897], [0.117, 4.804, 22.423], [8.868, 7.389, 23.527], [8.868, 5.916, 22.136], [9.42, 1.731, 17.058], [9.015, 3.313, 19.878], [5.567, 6.531, 15.333], [0.144, 9.18, 20.168], [4.049, 2.042, 17.025], [9.714, 4.888, 14.374], [3.307, 7.655, 16.143], [2.377, 10.112, 14.797], [1.091, 3.989, 17.782], [7.06, 2.248, 13.615], [2.426, 2.181, 19.077], [0.414, 7.771, 17.089], [6.701, 0.448, 18.722], [5.71, 9.463, 12.109], [3.636, 3.244, 14.477], [7.316, 7.065, 15.18], [10.313, 4.068, 12.751], [3.677, 7.239, 20.329], [0.773, 2.076, 17.509], [7.975, 6.372, 16.677], [1.016, 0.718, 14.586], [2.899, 9.21, 11.75], [0.325, 5.503, 15.653], [9.128, 6.813, 18.958], [4.524, 3.481, 16.107], [6.931, 1.043, 16.929], [4.244, 0.05, 11.836], [8.094, 1.115, 14.577]]}, "run_times": ["melt and quench of 2 cells with the learned potential PET-MAD, 64 runs (170 atoms): 3,146 to 6,176 s each on 4 vCPUs (AMD EPYC, Intel Xeon).", "r²SCAN relaxation, 128 runs (170 atoms): 121 to 944 s each on 16 vCPUs (AMD EPYC, Intel Xeon).", "HSE06 single point, 4 runs (170 atoms): 525 to 1,645 s each on 16 vCPUs (AMD EPYC, Intel Xeon)."]}